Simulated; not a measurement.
{"formula": "HfTi2Ni2Pd2As4", "space_group": "Pm", "property": "plasma frequency and Fermi velocity", "method": {"name": "r²SCAN", "program": "The DFT code and BoltzTraP2 26.3.1", "known_error": "In our tests on 28 metals, its plasma frequencies missed the measured ones by 13% in the median and were mostly too high, most of all in the magnets Fe and FeSn, at 1.7 and 2.6 times the measured."}, "notes": ["BoltzTraP2 interpolated the bands from 865 irreducible k-points. The sums over the Fermi surface are at 300 K, without spin–orbit coupling. The plasma frequency is Drude's, unscreened. All electrons are taken to have one mean free path λ, which isn't calculated. Correlations that make electrons heavier are left out."], "caution": "Some of these results are doubtful; see the notes after them.", "values": {"plasma_frequency_eV": 0.96, "rms_fermi_velocity_1e5_m_per_s": 1.95, "resistivity_times_mean_free_path_1e-16_ohm_m2": 110, "lowest_plasma_frequency_eV": 0.77, "highest_plasma_frequency_eV": 1.06, "resistivity_times_mean_free_path_along_best_axis_1e-16_ohm_m2": 84.7, "resistivity_times_mean_free_path_along_worst_axis_1e-16_ohm_m2": 186}, "structure": {"cell": {"a": 6.333, "b": 3.75, "c": 7.401, "beta": 91.79}, "sites": [["Hf", "1a", 0, 0, 0], ["Ti", "1a", 0.5012, 0, 0.1356], ["Ti", "1b", 0.9263, 0.5, 0.6344], ["Ni", "1a", 0.6009, 0, 0.7604], ["Ni", "1b", 0.3181, 0.5, 0.8767], ["Pd", "1a", 0.0978, 0, 0.3852], ["Pd", "1b", 0.8145, 0.5, 0.2557], ["As", "1a", 0.2263, 0, 0.699], ["As", "1a", 0.6778, 0, 0.456], ["As", "1b", 0.2399, 0.5, 0.1914], ["As", "1b", 0.6946, 0.5, 0.9277]], "relaxed_in": "r²SCAN", "starting_structure": "a calculated one from the Open Quantum Materials Database"}, "ground_state": {"method": "r²SCAN", "program": "dft", "energy_above_hull_meV_per_atom": 31, "magnetic_order": "none"}, "notes_on_the_results": {"notes": ["The plasma frequency is 1.06 eV along b, 1.04 at 2° from [101] and 0.77 at 11° from [10−1], with a root mean square of 0.96. On their own k-mesh, these sums have 0.15 states per eV and atom at the Fermi level.", "The resistivity times λ is 84.7 × 10⁻¹⁶ Ω m² along b, 100 along [101] and 186 at 9° from [10−1], with a harmonic mean of 110.", "In this method it has few carriers, whose number rests on a slight overlap of the bands, so these figures are only rough."]}, "run_times": {"this_property": ["r²SCAN single point with band energies, 5 runs (11 atoms, 270 k-points): from 33 s (bands at 124 k-points) to 80 s (bands at 865 k-points) on 16 vCPUs (Intel Xeon), summing to 4.6 min.", "BoltzTraP2, band interpolation and Boltzmann transport, 3 runs (11 atoms, 5 bands): from 2 s (124 irreducible k-points) to 5 s (865 irreducible k-points) on 4 vCPUs (AMD EPYC), summing to 10 s.", "Together these used 74 vCPU-minutes."]}}